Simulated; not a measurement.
{"formula": "Ba2MnZrSe5", "space_group": "Cmc2_1", "property": "band gap", "method": {"name": "HSE06, without phonons or spin–orbit coupling", "program": "dft", "known_error": "In our tests on eight chalcogenides of divalent manganese, HSE06 missed the measured gap by 0.3 eV on average, and was about 1 eV too narrow in the one oxide."}, "notes": ["Whether the gap is direct is judged in the zone of the magnetic cell, which is twice as large as the crystal's primitive cell and folds its bands.", "The remaining notes are on the crystal's structure and ground state.", "r²SCAN+rVV10 can choose the wrong magnetic order, or give one to a crystal that really has none."], "values": {"band_gap_eV": 1.32, "gap_type": "indirect", "least_direct_gap_eV": 1.39}, "structure": {"cell": {"a": 4.17, "b": 18.48, "c": 13.121}, "sites": [["Ba", "4a", 0, 0.1116, 0], ["Ba", "4a", 0, 0.127, 0.374], ["Mn", "4a", 0, 0.4389, 0.2429], ["Zr", "4a", 0, 0.2073, 0.6682], ["Se", "4a", 0, 0.0603, 0.6372], ["Se", "4a", 0, 0.2873, 0.0334], ["Se", "4a", 0, 0.3059, 0.3102], ["Se", "4a", 0, 0.3483, 0.6835], ["Se", "4a", 0, 0.5007, 0.4077]], "relaxed_in": "r²SCAN+rVV10", "starting_structure": "a calculated one from the Alexandria database"}, "ground_state": {"method": "r²SCAN+rVV10", "program": "dft", "energy_above_hull_meV_per_atom": 27, "band_gap_eV": 0.79, "magnetic_order": "antiferromagnetic"}, "run_times": {"this_property": ["HSE06 single point with band energies (36 atoms, 6 k-points, bands at 7 k-points, spin-polarised): 3.5 min on 32 vCPUs (AMD EPYC)."]}}